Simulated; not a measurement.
{"formula": "Fe4CoIr5", "space_group": "Pmmm", "property": "orbital make-up of the electronic states", "method": {"name": "r²SCAN, with Löwdin's projections of the states", "program": "our DFT code", "known_error": "In our tests on 61 crystals, our DFT code and VASP agreed within 0.05 eV on a centre and 1 point on a share nine times in ten, but another choice of orbitals often changes a share by 10 to 60% of itself, and typically moves a centre by 0.1 eV, or by 0.3 for an early metal's d and 0.7 for a metal's p."}, "notes": ["Our DFT code projects the states on free atoms' orbitals, made orthogonal by Löwdin's method, and our own script averages over energy, so counts and shares are approximate.", "A shell's centre is the mean energy of the middle 80% of its filled states, over all its element's atoms, and its marks are the means around their 10% and 90% points. Its count includes its share of the bonds, so a formally empty shell has one too.", "Energies are from the Fermi level, and states are counted down to −12 eV. A shell may have gaps between its marks, so its centre is a mean and needn't be a level. Weight in a distant band can pull a mark far out, and the centre too.", "Densities of states are of both spins, and are converged to about 5%, except beside narrow peaks and in dips. Those at the Fermi level are averaged over about 0.1 eV, so beside a steep edge they take in its tail.", "The rest of the states lies in shells that aren't named, such as most elements' outer s, or in no orbital, as between the atoms. Most metals' empty p shells aren't projected on, so their neighbours' counts and shares take in part of that weight.", "These states are calculated without spin–orbit coupling, which would split Ir 5d.", "The remaining notes are on the crystal's structure and ground state.", "r²SCAN puts the magnetic metals Cr, Fe and Co too low in energy beside many of their compounds, so one that has been made can seem unstable, most of all where that element is among its competing phases.", "r²SCAN can give a metal moments that are too large, or that the real one lacks, and can choose the wrong order."], "values": {"filled_shells": {"Fe 3d": {"electrons_per_atom": 6.5, "centre_eV": -3.74, "lower_mark_eV": -5.8, "upper_mark_eV": -1.3}, "Co 3d": {"electrons_per_atom": 7.6, "centre_eV": -3.15, "lower_mark_eV": -5.5, "upper_mark_eV": -0.8}, "Ir 5d": {"electrons_per_atom": 8.1, "centre_eV": -3.32, "lower_mark_eV": -5.9, "upper_mark_eV": -0.8}}, "states_at_the_fermi_level_per_eV_per_atom": 0.48, "mean_states_per_eV_per_atom_in_ranges_from_the_fermi_level": {"−1.5 to 0 eV": 0.98, "−0.3 to 0 eV": 0.57, "0 to 0.3 eV": 0.44, "0 to 1.5 eV": 1.06}, "shares_at_the_fermi_level_percent": {"Ir 5d": 51, "Fe 3d": 22, "Co 3d": 11, "the rest": 15}, "states_at_the_fermi_level_per_eV_per_atom_of_its_element": {"Fe 3d": 0.27, "Co 3d": 0.54, "Ir 5d": 0.5}}, "structure": {"cell": {"a": 2.786, "b": 3.421, "c": 13.89}, "sites": [["Fe", "2q", 0, 0, 0.1944], ["Fe", "2q", 0, 0, 0.3982], ["Co", "1a", 0, 0, 0], ["Ir", "1h", 0.5, 0.5, 0.5], ["Ir", "2t", 0.5, 0.5, 0.0983], ["Ir", "2t", 0.5, 0.5, 0.2985]], "relaxed_in": "r²SCAN", "starting_structure": "a calculated one from the Alexandria database"}, "ground_state": {"method": "r²SCAN", "program": "our DFT code", "energy_above_hull_meV_per_atom": 28, "magnetic_order": "antiferromagnetic"}, "notes_on_the_results": {"notes": ["Within 1.5 eV of the Fermi level the density of states, per eV and atom and averaged over about 0.1 eV, is highest (1.86) at +1.45 eV. Within 1.5 eV of the Fermi level it is lowest (0.41) at +0.25 eV.", "The remaining notes are on the crystal's structure and ground state.", "The crystal's relaxation began in space group P4/mmm with 10 atoms in the primitive cell, and didn't keep that symmetry."]}, "run_times": {"this_property": ["Our DFT code, r²SCAN single point with density of states (20 atoms, 210 k-points, 1,140-point k-mesh for the density of states, spin-polarised): 1.8 min on 16 vCPUs (AMD EPYC)."]}}